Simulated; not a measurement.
{"formula": "TbAgCr2O8", "space_group": "I-4m2", "property": "effective masses", "method": {"name": "r²SCAN without spin–orbit coupling or phonons, as the bare bands' conductivity masses, averaged over each edge's carriers at 300 K", "program": "Our DFT code and BoltzTraP2 26.3.1"}, "notes": ["A carrier's mass is the harmonic mean over directions.", "The distance to the next band is the least at one k-point, among the states within 0.1 eV of the edge.", "A density-of-states mass gives the effective density of states at 300 K, and can lie under the conductivity mass where a band isn't parabolic.", "Real 4f levels, which are left out, can lie within the gap, and then take the place of a band edge.", "The remaining notes are on the crystal's structure and ground state.", "Tb is calculated as trivalent, with its 4f electrons held in the core, so their moment and levels are left out. Its PAW file is pslibrary's, regenerated with an added f projector that was set by agreement with VASP.", "Tb's filled 4f level can really lie above the anions' bands, and narrow the gap greatly.", "The gap in r²SCAN is typically 20 to 30% too narrow, by our tests."], "caution": "Some of these results are doubtful; see the notes after them.", "structure": {"cell": {"a": 7.156, "c": 6.289}, "sites": [["Ag", "2a", 0, 0, 0], ["Tb", "2c", 0, 0.5, 0.25], ["Cr", "2b", 0, 0, 0.5], ["Cr", "2d", 0, 0.5, 0.75], ["O", "8i", 0.1879, 0, 0.6497], ["O", "8i", 0.3222, 0, 0.083]], "relaxed_in": "r²SCAN", "starting_structure": "a calculated one from the Alexandria database"}, "values": {"electron_mass_mₑ": 1.6, "electron_masses_by_direction_mₑ": {"in the ab plane": 1.5, "along c": 1.8}, "electron_density_of_states_mass_mₑ": 1.5, "effective_density_of_conduction_states_at_300_K_per_cm3": 4.8e+19, "conduction_bottom_at": "Γ", "distance_to_the_next_conduction_band_eV": 0.16, "hole_mass_mₑ": 3.8, "hole_masses_by_direction_mₑ": {"in the ab plane": 3.7, "along c": 4.1}, "hole_density_of_states_mass_mₑ": 3.1, "effective_density_of_valence_states_at_300_K_per_cm3": 1.4e+20, "valence_top_at": "Γ", "distance_to_the_next_valence_band_eV": 0.34}, "ground_state": {"method": "r²SCAN", "program": "our DFT code", "energy_above_hull_meV_per_atom": 0, "magnetic_order_without_4f_moments": "none"}, "repeats": [{"of": "a calculation of effective masses", "report": ["Carrier masses, on the structure that our DFT code relaxed, by BoltzTraP2 on VASP's bands in r²SCAN without spin–orbit coupling, whose gap is 1.31 eV. They are averaged over the carriers in all of a band edge's valleys at 300 K, with one relaxation time.", "Electrons, whose edge lies at Γ: 1.54 mₑ in the ab plane and 1.75 along c, with a harmonic mean of 1.61. Their density-of-states mass, with all bands and valleys, is 1.54 mₑ. At the edge's own wavevector, the next band lies 0.23 eV higher. Among the states within 0.1 eV of the edge, that vertical distance falls to about 0.16 eV.", "Holes, whose edge lies at Γ: 3.68 mₑ in the ab plane and 4.09 along c, with a harmonic mean of 3.81. Their density-of-states mass, with all bands and valleys, is 3.17 mₑ. At the edge's own wavevector, the next band lies 0.47 eV lower. Among the states within 0.1 eV of the edge, that vertical distance falls to about 0.34 eV.", "Each run chooses its own uniform k-mesh, which here has 343 points, so part of any difference from another run may be the mesh's.", "The f projector that our DFT code uses for Tb was set by agreement with VASP, so the two codes aren't wholly independent here."], "run_times": {"this_calculation": ["BoltzTraP2, band interpolation and Boltzmann transport (12 atoms, 5 bands, 113 irreducible k-points): 11 s on 4 vCPUs (Intel Xeon)."]}}], "notes_on_the_results": {"notes": ["The gap of these bands, 1.30 eV, is well under HSE06's, 2.38, so their edges may be other states than the real ones, or have other shapes."], "on_the_method": {"known_error": "We have no test on bands as narrow as its holes', whose masses depend strongly on the functional, and whose real carriers often hop as small polarons."}}, "run_times": {"this_property": ["Our DFT code, r²SCAN single point with band energies, 3 runs (12 atoms, 4×4×4 k-mesh): from 15 s (bands at 17 k-points) to 41 s (bands at 76 k-points) on 4 vCPUs (Intel Xeon), summing to 73 s.", "Our DFT code, r²SCAN single point with band energies, 2 runs (12 atoms, 4×4×4 k-mesh, bands at 320 k-points): 8 to 21 s each on 16 vCPUs.", "BoltzTraP2, band interpolation and Boltzmann transport (12 atoms, 5 bands, 113 irreducible k-points): 7 s on 4 vCPUs (Intel Xeon).", "Together these used 13 vCPU-minutes."]}}